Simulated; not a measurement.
{"formula": "Ag(NH3)Br", "space_group": "P2_1/m", "property": "effective masses", "method": {"name": "r²SCAN+rVV10 without spin–orbit coupling or phonons, as the bare bands' conductivity masses, averaged over each edge's carriers at 300 K", "program": "The DFT code and BoltzTraP2 26.3.1", "known_error": "In our tests against HSE06 with spin–orbit coupling, r²SCAN's mean masses were 8% off for the electrons of 12 semiconductors and 13% off for the holes of nine, which were mostly too light."}, "notes": ["The layers lie in the ab plane.", "A carrier's mass is the harmonic mean over directions.", "The distance to the next band is the least at one k-point, among the states within 0.1 eV of the edge.", "Coordinates of k are in the reciprocal axes of the conventional cell.", "The remaining notes are on the crystal's structure and ground state.", "r²SCAN+rVV10 puts Cu's and Ag's filled d levels too high, so such a compound's gap is typically 0.6 to 1.1 eV too narrow, and can close."], "values": {"electron_mass_mₑ": 0.4, "electron_masses_by_direction_mₑ": {"at 4° from [10−1]": 0.26, "at 23° from [101]": 0.46, "along b": 0.66}, "electron_mass_within_layers_mₑ": 0.46, "electron_density_of_states_mass_mₑ": 0.43, "effective_density_of_conduction_states_at_300_K_per_cm3": 7e+18, "conduction_bottom_at": "Γ", "distance_to_the_next_conduction_band_eV": 2.04, "hole_mass_mₑ": 2.0, "hole_masses_by_direction_mₑ": {"along [10−1]": 1.4, "at 25° from [101]": 2.4, "along b": 2.6}, "hole_mass_within_layers_mₑ": 2.2, "hole_density_of_states_mass_mₑ": 5.9, "effective_density_of_valence_states_at_300_K_per_cm3": 3.6e+20, "valence_top_at": "near k = (0.11, 0.39, −0.26)", "distance_to_the_next_valence_band_eV": 0.0}, "structure": {"cell": {"a": 4.172, "b": 5.734, "c": 6.741, "beta": 96.37}, "sites": [["Ag", "2e", 0.1591, 0.25, 0.0269], ["N", "2e", 0.9575, 0.25, 0.3127], ["H", "2e", 0.1343, 0.25, 0.4298], ["H", "4f", 0.1835, 0.607, 0.674], ["Br", "2e", 0.5394, 0.25, 0.7561]], "relaxed_in": "r²SCAN+rVV10", "starting_structure": "a measured one from the Crystallography Open Database"}, "ground_state": {"method": "r²SCAN+rVV10", "program": "dft", "energy_above_hull_meV_per_atom": 64, "magnetic_order": "none"}, "run_times": {"this_property": ["r²SCAN+rVV10 single point with band energies, 5 runs (12 atoms, 60 k-points): from 6 s (bands at 103 k-points) to 9 s (bands at 267 k-points) on 16 vCPUs (AMD EPYC), summing to 37 s.", "r²SCAN+rVV10 single point with band energies (12 atoms, 60 k-points, bands at 1 k-point): 7 s on 4 vCPUs (AMD EPYC).", "BoltzTraP2, band interpolation and Boltzmann transport (12 atoms, 3 bands, 620 irreducible k-points): 8 s on 4 vCPUs (AMD EPYC).", "Together these used 11 vCPU-minutes."]}}